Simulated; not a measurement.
{"formula": "Zr5Pb3Ge", "space_group": "P6_3/mcm", "property": "electric field gradients and quadrupole couplings", "method": {"name": "r²SCAN", "program": "dft", "known_error": "In our tests on 74 crystals, 83 quadrupole couplings of various elements lay typically 10% from the measured ones, and within 25% four times in five, though small ones can be far off."}, "notes": ["The gradients are for atoms at rest. Vzz is the tensor's principal value of largest size. A coupling is the size of eQVzz/h, for the isotope's tabulated quadrupole moment Q (Stone, IAEA, INDC(NDS)-0833, 2021). A site's number counts its element's sites in the structure's order.", "Spin–orbit coupling is left out, which can move the gradients at and beside Pb. In our tests it moved some heavy elements' by next to nothing, and Bi's in Bi₂Se₃ by over half.", "We haven't compared a gradient at Pb with measurement, so the known error doesn't cover it."], "caution": "Some of these results are doubtful; see the notes after them.", "structure": {"cell": {"a": 8.802, "c": 5.958}, "sites": [["Zr", "4d", "1/3", "2/3", 0], ["Zr", "6g", 0.2597, 0, 0.25], ["Pb", "6g", 0.6071, 0, 0.25], ["Ge", "2b", 0, 0, 0]], "relaxed_in": "r²SCAN", "starting_structure": "a calculated one from the Open Quantum Materials Database"}, "values": {"sites": {"Zr1": {"Vzz_1e21_V_per_m2": -1.8, "asymmetry": 0.0, "isotope": "91Zr", "quadrupole_coupling_size_MHz": 7.68, "highest_NQR_line_MHz": 2.3}, "Zr2": {"Vzz_1e21_V_per_m2": -2.12, "asymmetry": 0.2, "isotope": "91Zr", "quadrupole_coupling_size_MHz": 9.02, "highest_NQR_line_MHz": 2.69}, "Pb": {"Vzz_1e21_V_per_m2": -21.9, "asymmetry": 0.76}, "Ge": {"Vzz_1e21_V_per_m2": 10.5, "asymmetry": 0.0, "Vzz_axis": "along c (towards a neighbouring Ge)", "isotope": "73Ge", "quadrupole_coupling_size_MHz": 49.9, "highest_NQR_line_MHz": 8.32}}}, "ground_state": {"method": "r²SCAN", "program": "dft", "energy_above_hull_meV_per_atom": 0, "magnetic_order": "none"}, "notes_on_the_results": {"notes": ["By Löwdin's projections, Ge's p orbital along the axis of Vzz holds 0.89 electrons, and the two across it 1.08 each on average. These counts move charge from anions to cations, so they compare only between sites with like neighbours, and to about 0.03 electron. In our tests an imbalance of under 0.2 electron followed the gradient poorly.", "At Zr1, Zr2 and Pb, a coarser mesh of k-points may change the gradient by up to a quarter, or by 0.04 × 10²¹ V/m² where it is small."]}, "run_times": {"this_property": ["r²SCAN single point with electric field gradients, 2 runs (18 atoms): 14 s (324 k-points) and 21 s (704 k-points) on 16 vCPUs (AMD EPYC).", "r²SCAN single point (18 atoms, 324 k-points): 21 s on 16 vCPUs (AMD EPYC).", "Together these used 15 vCPU-minutes."]}}